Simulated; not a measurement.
{"formula": "Hf10C9", "space_group": "C2/c", "property": "electric field gradients and quadrupole couplings", "method": {"name": "r²SCAN", "program": "dft", "known_error": "In our tests on 74 crystals, 83 quadrupole couplings of various elements lay typically 10% from the measured ones, and within 25% four times in five, though small ones can be far off."}, "notes": ["The gradients are for atoms at rest. Vzz is the tensor's principal value of largest size. A coupling is the size of eQVzz/h, for the isotope's tabulated quadrupole moment Q (Stone, IAEA, INDC(NDS)-0833, 2021). A site's number counts its element's sites in the structure's order.", "Spin–orbit coupling is left out, which can move the gradients at and beside Hf. In our tests it moved some heavy elements' by next to nothing, and Bi's in Bi₂Se₃ by over half."], "caution": "Some of these results are doubtful; see the notes after them.", "values": {"sites": {"Hf1": {"Vzz_1e21_V_per_m2": 20.0, "asymmetry": 0.05, "Vzz_axis": "towards a neighbouring C", "isotope": "177Hf", "quadrupole_coupling_size_MHz": 1630, "highest_NQR_line_MHz": 349}, "Hf2": {"Vzz_1e21_V_per_m2": 19.4, "asymmetry": 0.1, "Vzz_axis": "towards a neighbouring C", "isotope": "177Hf", "quadrupole_coupling_size_MHz": 1584, "highest_NQR_line_MHz": 339}, "Hf3": {"Vzz_1e21_V_per_m2": -0.84, "asymmetry": 0.7, "Vzz_axis": "at 21° to its shortest bond (to C)", "isotope": "177Hf", "quadrupole_coupling_size_MHz": 68.3, "highest_NQR_line_MHz": 13.9}, "Hf4": {"Vzz_1e21_V_per_m2": 19.4, "asymmetry": 0.05, "Vzz_axis": "towards a neighbouring C", "isotope": "177Hf", "quadrupole_coupling_size_MHz": 1583, "highest_NQR_line_MHz": 339}, "Hf5": {"Vzz_1e21_V_per_m2": -0.98, "asymmetry": 0.52, "Vzz_axis": "at 39° to its shortest bond (to C)", "isotope": "177Hf", "quadrupole_coupling_size_MHz": 79.9, "highest_NQR_line_MHz": 16.7}, "C1": {"Vzz_1e21_V_per_m2": 0.49, "asymmetry": 0.29}, "C2": {"Vzz_1e21_V_per_m2": -0.34, "asymmetry": 0.96}, "C3": {"Vzz_1e21_V_per_m2": 0.53, "asymmetry": 0.78}, "C4": {"Vzz_1e21_V_per_m2": 0.5, "asymmetry": 0.68}, "C5": {"Vzz_1e21_V_per_m2": -0.45, "asymmetry": 0.86}}}, "structure": {"cell": {"a": 16.06, "b": 6.578, "c": 10.879, "beta": 119.46}, "sites": [["Hf", "8f", 0.0521, 0.1341, 0.1449], ["Hf", "8f", 0.0525, 0.3837, 0.6486], ["Hf", "8f", 0.1491, 0.3724, 0.4474], ["Hf", "8f", 0.1556, 0.1232, 0.9559], ["Hf", "8f", 0.2477, 0.1246, 0.7497], ["C", "4e", 0, 0.3761, 0.25], ["C", "8f", 0.0993, 0.1241, 0.5502], ["C", "8f", 0.0984, 0.3737, 0.0508], ["C", "8f", 0.1985, 0.1226, 0.3499], ["C", "8f", 0.2008, 0.3737, 0.8518]], "relaxed_in": "r²SCAN", "starting_structure": "a guess, made by putting other elements into another crystal's structure, and relaxing or resizing it with learned potentials"}, "ground_state": {"method": "r²SCAN", "program": "dft", "energy_above_hull_meV_per_atom": 0, "magnetic_order": "none"}, "notes_on_the_results": {"notes": ["At Hf3, a coarser mesh of k-points changes the gradient by 11%.", "At Hf5, a coarser mesh of k-points changes the gradient by 7%.", "At C1, C2, C3, C4 and C5, a coarser mesh of k-points may change the gradient by up to a quarter, or by 0.04 × 10²¹ V/m² where it is small.", "Where the asymmetry is near 1, Vzz's sign and axis say little."]}, "run_times": {"this_property": ["r²SCAN single point with electric field gradients, 2 runs (38 atoms): 43 s (108 k-points) and 70 s (192 k-points) on 16 vCPUs (AMD EPYC)."]}}